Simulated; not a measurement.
{"formula": "SrNi2Al3", "space_group": "Cmcm", "property": "electric field gradients and quadrupole couplings", "method": {"name": "r²SCAN", "program": "our DFT code", "known_error": "In our tests on 74 crystals, 83 quadrupole couplings of various elements lay typically 10% from the measured ones, and within 25% four times in five, though small ones can be far off."}, "notes": ["The gradients are for atoms at rest. Vzz is the tensor's principal value of largest size. A coupling is the size of eQVzz/h, for the isotope's tabulated quadrupole moment Q (Stone, IAEA, INDC(NDS)-0833, 2021). A site's number counts its element's sites in the structure's order.", "The gradient at Ni is less sure than the known error says. In our repeats of gradients over 0.3 × 10²¹ V/m² that passed our other checks, our DFT code's and VASP's sizes differed by over a quarter at 17 of 48 sites of Ni and 12 of 44 of Ir, against 4% of all others."], "caution": "Some of these results are doubtful; see the notes after them.", "values": {"sites": {"Sr": {"Vzz_1e21_V_per_m2": -5.05, "asymmetry": 0.39, "isotope": "87Sr", "quadrupole_coupling_size_MHz": 37.2, "highest_NQR_line_MHz": 6.13}, "Ni": {"Vzz_1e21_V_per_m2": -2.12, "asymmetry": 0.71, "isotope": "61Ni", "quadrupole_coupling_size_MHz": 8.32, "highest_NQR_line_MHz": 4.5}, "Al1": {"Vzz_1e21_V_per_m2": 2.48, "asymmetry": 0.95, "Vzz_axis": "along b", "isotope": "27Al", "quadrupole_coupling_size_MHz": 8.78, "highest_NQR_line_MHz": 2.34}, "Al2": {"Vzz_1e21_V_per_m2": 2.84, "asymmetry": 0.98, "isotope": "27Al", "quadrupole_coupling_size_MHz": 10.1, "highest_NQR_line_MHz": 2.67}}}, "structure": {"cell": {"a": 10.435, "b": 7.737, "c": 5.135}, "sites": [["Sr", "4c", 0, 0.1517, 0.25], ["Ni", "8e", 0.3053, 0, 0], ["Al", "4c", 0, 0.5662, 0.25], ["Al", "8g", 0.2035, 0.7753, 0.25]], "relaxed_in": "r²SCAN", "starting_structure": "a calculated one from the Alexandria database"}, "ground_state": {"method": "r²SCAN", "program": "our DFT code", "energy_above_hull_meV_per_atom": 15, "magnetic_order": "none"}, "notes_on_the_results": {"notes": ["By Löwdin's projections, Al1's p orbital along the axis of Vzz holds 0.74 electrons, and the two across it 0.82 each on average; Al2's p orbital along the axis of Vzz holds 0.73 electrons, and the two across it 0.82 each on average. These counts move charge from anions to cations, so they compare only between sites with like neighbours, and to about 0.03 electron. In our tests an imbalance of under 0.2 electron followed the gradient poorly.", "At Sr and Ni, a coarser mesh of k-points may change the gradient by up to a quarter, or by 0.04 × 10²¹ V/m² where it is small.", "Where the asymmetry is near 1, Vzz's sign and axis say little."]}, "run_times": {"this_property": ["Our DFT code, r²SCAN single point with electric field gradients, 2 runs (12 atoms): 10 s (480 k-points) and 12 s (864 k-points) on 16 vCPUs (AMD EPYC).", "Our DFT code, r²SCAN single point (12 atoms, 480 k-points): 13 s on 16 vCPUs (AMD EPYC).", "Together these used 9.3 vCPU-minutes."]}}